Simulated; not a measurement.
{"material": "amorphous In₆₃Sn₃₇ oxide", "family": "amorphous oxide semiconductors", "design": {"base": "In", "second": "Sn", "second_percent": 37, "third": null, "third_percent": 0, "fourth": null, "fourth_percent": 0}, "nominal_atomic_percent": {"In": 23.46, "O": 62.76, "Sn": 13.78}, "method": "One cell of this glass, which learned potentials quenched from the melt and DFT then relaxed. One cell's values scatter about the glass's. Springs kept the hot anions from pairing. So fast a quench leaves more disorder than a real glass has, and the composition may really crystallise or unmix. VASP then calculated the cells in r²SCAN+rVV10 at one k-point, without spin. A cell counts as relaxed if no force is over 0.15 eV/Å. A learned potential proposes how the ions follow a strain or a field, and directions in which it slides are pinned. That can leave one cell's modulus a fifth too high. The moduli are Voigt's averages, an upper bound. Neighbours are counted within 1.32 times the cation's usual distance to its three nearest anions, and their means are over the cations. The mean bond length averages each kind of bond's median. The formation energy is from the elements' crystals and molecules, whose runs had their own cutoff and k-meshes, with no correction. The electrons' responses are plain r²SCAN's. ε∞ is from our DFT code, by perturbation theory on a 3×3×3 mesh, with the cells as VASP had relaxed them. The ions' part of κ is VASP's, with Born charges from a finite field at one k-point. The spectrum is VASP's, of independent electrons on a 3×3×3 mesh, with the empty bands raised by HSE06's shift. Tauc's line is fitted where α is 30,000 to 200,000 per cm, and no gap is given where it ends well below the cells' lowest transitions. The index is at 633 nm, from our DFT code's ε∞, with that spectrum's dispersion.", "check_against_measurements": {"summary": "Against measurements on dense films and bulk glasses of oxides and oxynitrides, this method's mean error, and its root-mean-square error in a change, were: density 1% low and 5% (45 cases); Young's modulus 18% low and 21% (29 cases); index 1% high and 3% (34 cases); dielectric constant κ 3% low and 37% (76 cases); Tauc gap 13% low and 23% (31 cases, and 1 with no value). Over amorphous materials of all sorts, they were 1% high and 2% for 50 bond lengths, and 1% high and 13% for 53 coordination numbers. No formation energy or thermal conductivity was compared. Those cases had ε∞ from VASP's finite field at one k-point, so the index and κ with our DFT code's ε∞ haven't been compared with measurements.", "properties": {"density": {"bar": "met", "least_change_taken_as_resolved": "12%"}, "Young's modulus": {"bar": "missed, with an error in a change of 21% (23% among films), against a bar of 11% and 64% for predicting no change", "least_change_taken_as_resolved": "26%"}, "refractive index": {"bar": "missed, with an error in a change of 4.1% among films, against a bar of 3.5% and 19% for predicting no change", "least_change_taken_as_resolved": "7%"}, "dielectric constant κ": {"bar": "missed, with an error in a change of 37% (45% among films), against a bar of 15% and 90% for predicting no change", "least_change_taken_as_resolved": "57%"}, "mean bond length": {"bar": "missed, with an error in a change of 2.7% among films, against a bar of 2% and 22% for predicting no change", "least_change_taken_as_resolved": "4%"}, "mean coordination number": {"bar": "missed, with an error in a change of 13% (15% among films), against a bar of 10% and 69% for predicting no change", "least_change_taken_as_resolved": "17%"}}}, "atoms_in_the_cell": {"In": 24, "O": 64, "Sn": 14}, "density_g_per_cm3": 6.917, "youngs_modulus_gpa": 125.012, "mean_coordination": 5.789, "mean_bond_length_angstrom": 2.126, "formation_energy_ev_per_atom": -1.791, "static_dielectric_constant": 16.48, "refractive_index": 2.19, "bulk_modulus_gpa": 121.344, "shear_modulus_gpa": 47.057, "electronic_dielectric_constant": 4.525, "hse06_gap_between_levels_at_gamma_ev": 1.762, "failures": [], "structure_from_the_learned_potential": {"cubic_cell_side_angstrom": 10.945, "positions_angstrom": {"In": [[6.713, 2.786, 8.923], [7.556, 10.236, 10.54], [5.033, 4.795, 0.837], [8.988, 9.856, 3.704], [3.819, 9.59, 1.196], [10.87, 9.618, 6.364], [1.923, 1.696, 8.059], [1.021, 4.098, 2.876], [9.643, 3.917, 7.131], [2.575, 2.204, 0.296], [7.693, 8.305, 7.229], [5.055, 10.889, 8.715], [2.112, 6.158, 0.125], [1.459, 5.156, 5.754], [0.5, 10.17, 0.443], [3.915, 6.266, 3.556], [0.835, 7.841, 3.258], [5.941, 1.493, 1.321], [10.573, 4.114, 10.477], [6.321, 5.099, 5.788], [3.606, 2.611, 4.8], [7.337, 2.398, 4.37], [10.62, 1.638, 5.173], [9.432, 6.387, 4.948]], "O": [[10.252, 9.048, 1.973], [3.268, 7.895, 10.739], [1.034, 1.179, 9.995], [8.709, 10.133, 5.931], [0.236, 0.792, 1.821], [0.114, 0.673, 7.299], [3.997, 5.556, 9.815], [10.249, 8.326, 4.666], [3.095, 10.857, 8.05], [9.247, 7.046, 9.87], [4.067, 8.295, 8.205], [0.283, 5.785, 4.001], [0.777, 5.63, 9.541], [4.836, 6.447, 5.394], [8.362, 4.381, 8.628], [5.441, 9.425, 10.391], [2.784, 3.147, 6.724], [9.653, 10.476, 10.191], [4.761, 9.21, 5.784], [9.117, 1.06, 3.72], [2.76, 4.51, 4.161], [5.823, 1.48, 7.474], [8.138, 4.543, 4.554], [7.393, 2.839, 2.281], [0.524, 10.719, 4.657], [0.715, 8.445, 9.891], [8.296, 1.389, 8.512], [6.637, 7.021, 8.671], [10.6, 5.922, 6.87], [9.925, 3.555, 2.502], [0.495, 6.697, 1.408], [2.022, 9.382, 2.442], [1.354, 3.905, 0.78], [9.717, 8.497, 7.673], [5.662, 4.331, 7.665], [6.112, 1.066, 10.217], [4.74, 8.123, 2.667], [7.728, 6.665, 6.059], [4.433, 2.899, 1.252], [1.497, 2.23, 3.886], [2.781, 5.911, 7.195], [6.531, 0.547, 4.95], [9.455, 2.41, 10.842], [0.05, 3.576, 5.654], [5.539, 3.402, 4.758], [3.025, 0.796, 1.677], [3.266, 2.818, 9.329], [7.876, 0.399, 1.376], [8.647, 6.728, 2.76], [7.09, 8.962, 3.712], [3.607, 0.517, 4.387], [10.902, 3.072, 8.582], [6.142, 6.63, 0.317], [6.956, 9.98, 8.153], [6.555, 4.115, 10.508], [5.372, 10.637, 2.212], [3.342, 5.661, 1.703], [8.895, 5.273, 0.604], [2.524, 10.31, 10.668], [1.557, 8.437, 7.281], [7.854, 8.459, 0.83], [2.38, 7.339, 4.685], [8.584, 2.238, 6.083], [6.235, 5.592, 2.636]], "Sn": [[8.18, 4.715, 2.496], [3.512, 7.731, 6.315], [10.123, 1.238, 9.22], [7.622, 5.736, 9.907], [5.014, 7.479, 9.799], [1.864, 0.348, 3.212], [2.398, 9.189, 9.045], [9.358, 1.696, 1.776], [5.291, 10.13, 4.14], [3.74, 4.385, 8.148], [7.52, 0.564, 6.799], [9.598, 7.383, 0.952], [6.661, 7.614, 2.247], [10.842, 7.143, 8.533]]}}, "structure_relaxed_by_dft": {"cubic_cell_side_angstrom": 10.932, "positions_angstrom": {"In": [[6.696, 2.777, 8.924], [7.544, 10.226, 10.529], [5.031, 4.785, 0.846], [8.978, 9.848, 3.691], [3.818, 9.584, 1.193], [10.847, 9.606, 6.356], [1.913, 1.697, 8.046], [1.035, 4.101, 2.865], [9.614, 3.905, 7.111], [2.575, 2.193, 0.297], [7.659, 8.298, 7.212], [5.03, 10.872, 8.707], [2.114, 6.135, 0.124], [1.459, 5.125, 5.756], [0.506, 10.174, 0.437], [3.931, 6.258, 3.556], [0.843, 7.831, 3.251], [5.93, 1.49, 1.329], [10.558, 4.116, 10.464], [6.327, 5.089, 5.791], [3.599, 2.608, 4.788], [7.323, 2.391, 4.363], [10.609, 1.63, 5.168], [9.432, 6.386, 4.947]], "O": [[10.244, 9.042, 1.961], [3.248, 7.885, 10.725], [1.023, 1.18, 9.987], [8.694, 10.123, 5.923], [0.238, 0.798, 1.819], [0.106, 0.665, 7.291], [3.995, 5.543, 9.808], [10.239, 8.323, 4.656], [3.074, 10.845, 8.015], [9.246, 7.02, 9.846], [4.062, 8.291, 8.2], [0.295, 5.781, 3.998], [0.78, 5.625, 9.52], [4.833, 6.43, 5.41], [8.331, 4.376, 8.601], [5.432, 9.409, 10.396], [2.77, 3.157, 6.711], [9.638, 10.46, 10.174], [4.784, 9.186, 5.801], [9.11, 1.063, 3.715], [2.77, 4.51, 4.159], [5.803, 1.475, 7.466], [8.147, 4.53, 4.557], [7.384, 2.847, 2.276], [0.53, 10.701, 4.652], [0.702, 8.446, 9.879], [8.277, 1.388, 8.502], [6.618, 7.007, 8.658], [10.582, 5.903, 6.859], [9.924, 3.563, 2.486], [0.496, 6.677, 1.403], [2.016, 9.372, 2.426], [1.36, 3.904, 0.767], [9.689, 8.472, 7.65], [5.654, 4.317, 7.661], [6.086, 1.065, 10.211], [4.737, 8.123, 2.67], [7.714, 6.662, 6.041], [4.422, 2.895, 1.26], [1.505, 2.231, 3.875], [2.771, 5.91, 7.199], [6.522, 0.542, 4.941], [9.435, 2.413, 10.824], [0.042, 3.566, 5.638], [5.529, 3.399, 4.758], [3.029, 0.788, 1.678], [3.266, 2.805, 9.314], [7.871, 0.398, 1.378], [8.649, 6.729, 2.754], [7.088, 8.944, 3.713], [3.605, 0.503, 4.389], [10.885, 3.072, 8.567], [6.134, 6.623, 0.326], [6.937, 9.965, 8.156], [6.553, 4.103, 10.508], [5.38, 10.619, 2.213], [3.341, 5.656, 1.707], [8.874, 5.269, 0.603], [2.545, 10.318, 10.634], [1.541, 8.414, 7.275], [7.849, 8.451, 0.817], [2.399, 7.36, 4.669], [8.562, 2.234, 6.081], [6.232, 5.595, 2.657]], "Sn": [[8.18, 4.717, 2.5], [3.509, 7.716, 6.313], [10.1, 1.24, 9.209], [7.609, 5.726, 9.89], [5.003, 7.47, 9.796], [1.865, 0.346, 3.211], [2.389, 9.179, 9.029], [9.347, 1.703, 1.772], [5.285, 10.104, 4.143], [3.735, 4.379, 8.14], [7.502, 0.561, 6.794], [9.597, 7.38, 0.938], [6.658, 7.613, 2.238], [10.837, 7.136, 8.507]]}}, "run_times": ["r²SCAN response to a field in our DFT code, 4 runs (102 atoms): 29 to 33 s each on one H100."]}